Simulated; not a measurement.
{"formula": "La2Pd5", "space_group": "Cccm", "property": "electric field gradients and quadrupole couplings", "method": {"name": "r²SCAN", "program": "our DFT code", "known_error": "In our tests on 74 crystals, 83 quadrupole couplings of various elements lay typically 10% from the measured ones, and within 25% four times in five, though small ones can be far off."}, "notes": ["The gradients are for atoms at rest. Vzz is the tensor's principal value of largest size. A coupling is the size of eQVzz/h, for the isotope's tabulated quadrupole moment Q (Stone, IAEA, INDC(NDS)-0833, 2021). A site's number counts its element's sites in the structure's order."], "caution": "Some of these results are doubtful; see the notes after them.", "structure": {"cell": {"a": 7.532, "b": 12.676, "c": 5.877}, "sites": [["La", "8l", 0.2051, 0.3968, 0], ["Pd", "4a", 0, 0, 0.25], ["Pd", "8h", 0, 0.2336, 0.25], ["Pd", "8l", 0.2344, 0.633, 0]], "relaxed_in": "r²SCAN", "starting_structure": "a calculated one from the Alexandria database"}, "values": {"sites": {"La": {"Vzz_1e21_V_per_m2": -9.81, "asymmetry": 0.91, "Vzz_axis": "at 32° to its shortest bond (to Pd)", "isotope": "139La", "quadrupole_coupling_size_MHz": 48.9, "highest_NQR_line_MHz": 9.53}, "Pd1": {"Vzz_1e21_V_per_m2": 10.4, "asymmetry": 0.12, "isotope": "105Pd", "quadrupole_coupling_size_MHz": 165, "highest_NQR_line_MHz": 49.4}, "Pd2": {"Vzz_1e21_V_per_m2": 13.7, "asymmetry": 0.97, "isotope": "105Pd", "quadrupole_coupling_size_MHz": 218, "highest_NQR_line_MHz": 58.1}, "Pd3": {"Vzz_1e21_V_per_m2": -10.2, "asymmetry": 0.7, "isotope": "105Pd", "quadrupole_coupling_size_MHz": 162, "highest_NQR_line_MHz": 45.0}}}, "ground_state": {"method": "r²SCAN", "program": "our DFT code", "energy_above_hull_meV_per_atom": 77, "magnetic_order": "none"}, "notes_on_the_results": {"notes": ["The gradient at Pd1, Pd2 and Pd3 is what is left of large parts that cancel. In our repeats of gradients over 0.3 × 10²¹ V/m² that passed our other checks, our DFT code's and VASP's sizes differed by over a quarter at 3 of 36 sites of Pd and 12 of 55 of Pt.", "At Pd1, Pd2 and Pd3, a coarser mesh of k-points may change the gradient by up to a quarter, or by 0.04 × 10²¹ V/m² where it is small.", "Where the asymmetry is near 1, Vzz's sign and axis say little."]}, "run_times": {"this_property": ["Our DFT code, r²SCAN single point with electric field gradients, 2 runs (14 atoms): 8 s (336 k-points) and 32 s (756 k-points) on 16 vCPUs."]}}